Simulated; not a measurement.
{"material": "amorphous SiZrO₄ on 4H-SiC", "family": "amorphous insulators on GaN and silicon carbide", "design": {"channel": "4H-SiC", "host": "Zr", "guest": "Si", "share": 0.5, "nitrogen": 0}, "what": "one periodic stack of amorphous SiZrO₄ and 4H-SiC(0001), with two interfaces", "formula": "Zr17C120H24O80Si137", "method": "Quenched from the melt with the learned potential PET-MAD, and partly relaxed in r²SCAN with the channel's inner planes held. The barriers use this stack's line-up, HSE06 edges for the channel, and dielectric-dependent PBE0 edges for the vibrating glass. The channel is two mirrored halves, whose backs are capped with hydrogen and face each other across a gap.", "check_against_measurements": {"summary": "Barriers for holes were compared with 18 photoemission values from three groups, mostly of simple oxides on GaN. A change of insulator within one group's values was 0.63 eV off, against 1.03 eV for predicting no change, but among the metal oxides alone it was hardly better than predicting no change. Barriers for electrons failed the same check (1.6 eV off, no better than no change), and oxynitrides, the interface's own dipole and the other properties are unchecked.", "properties": {"barrier for holes": {"bar": "missed, with an error in a change of 0.63 eV, where 0.5 was allowed and predicting no change gives 1.03", "least_change_taken_as_resolved": "0.65 eV"}}, "failed": {"barrier for electrons": "an error in a change of 1.63 eV, against a bar of 0.50 and 1.60 for predicting no change"}}, "known_limit": "Against 12 measured cases on GaN and SiC, ten of this method's conduction edges were within about 0.8 eV, as often high as low. MgO's was about 3 eV too low, and that of an oxide of Al and Ti 1.5 eV too high. So a change in the barrier for electrons between insulators was no better than predicting none.", "caveats": ["By our own rule, a cell is partly crystallised if its cations' strongest Bragg peak is over half a perfect crystal's. Glassy ones have 0.15 to 0.4 of it, and some lie between.", "The hybrid's gaps of these glasses can miss those of real films by about 2 eV either way. Silica's is 9.9 eV against a measured 8.9 (Afanas'ev and Stesmans, 2000), and MgO's barriers on GaN are 2.3 eV for holes and 0.1 for electrons, against a measured 1.2 and 2.8 (Supardan and colleagues, 2019)."], "against_photoemission": "This very pair wasn't compared. In the check's SiO₂ on 4H-SiC, the insulator's conduction edge over the channel's valence edge is 0.13 eV above one group's measured value, and the barrier for holes is 0.88 eV above one group's measured value. This design may miss by another amount.", "quench_ps": 13.8, "partly_crystallised": false, "strongest_bragg_peak_of_the_cations": 0.295, "barriers_ev": {"electrons": 1.371, "holes": 2.801}, "r2scan_gap_at_one_k_point_ev": 2.972, "largest_force_left_ev_angstrom": 0.227, "structure_from_learned_potential": {"lattice_angstrom": [[9.228, 5.328, 0.0], [-9.228, 5.328, 0.0], [0.0, 0.0, 45.656]], "sites_fractional": [["Si", 0.9961, 0.4966, 0.5991], ["Si", 0.1686, 0.8342, 0.6011], ["Si", 0.0027, 0.0056, 0.5997], ["Si", 0.1636, 0.3359, 0.5968], ["Si", 0.3322, 0.667, 0.6005], ["Si", 0.3334, 0.1742, 0.5995], ["Si", 0.5001, 0.5036, 0.6007], ["Si", 0.6658, 0.8378, 0.6014], ["Si", 0.502, 0.001, 0.6008], ["Si", 0.6682, 0.3336, 0.6003], ["Si", 0.8334, 0.6693, 0.6029], ["Si", 0.8276, 0.164, 0.6001], ["C", 0.1653, 0.6665, 0.5867], ["C", 0.3346, 0.0039, 0.5881], ["C", 0.1668, 0.1689, 0.5845], ["C", 0.3337, 0.5022, 0.5859], ["C", 0.499, 0.8337, 0.5865], ["C", 0.502, 0.3373, 0.587], ["C", 0.6681, 0.671, 0.588], ["C", 0.833, 0.9999, 0.5868], ["C", 0.6646, 0.1666, 0.5856], ["C", 0.8326, 0.5037, 0.5869], ["C", 0.0008, 0.8353, 0.5881], ["C", 0.9944, 0.3307, 0.5853], ["Si", 0.1665, 0.6667, 0.5453], ["Si", 0.3337, 0.0007, 0.5457], ["Si", 0.1667, 0.1667, 0.5441], ["Si", 0.3339, 0.5008, 0.5448], ["Si", 0.5, 0.8333, 0.5453], ["Si", 0.5003, 0.3341, 0.5453], ["Si", 0.6672, 0.6677, 0.5459], ["Si", 0.833, 0.9997, 0.5453], ["Si", 0.6662, 0.1665, 0.5449], ["Si", 0.833, 0.5011, 0.5454], ["Si", 0.9998, 0.8331, 0.5458], ["Si", 0.9983, 0.3324, 0.5445], ["C", 0.1667, 0.5, 0.5314], ["C", 0.3333, 0.8333, 0.5314], ["C", 0.1667, 1.0, 0.5314], ["C", 0.3333, 0.3333, 0.5314], ["C", 0.5, 0.6667, 0.5314], ["C", 0.5, 0.1667, 0.5314], ["C", 0.6667, 0.5, 0.5314], ["C", 0.8333, 0.8333, 0.5314], ["C", 0.6667, 1.0, 0.5314], ["C", 0.8333, 0.3333, 0.5314], ["C", 0.0, 0.6667, 0.5314], ["C", 0.0, 0.1667, 0.5314], ["Si", 0.1667, 0.5, 0.4899], ["Si", 0.3333, 0.8333, 0.4899], ["Si", 0.1667, 1.0, 0.4899], ["Si", 0.3333, 0.3333, 0.4899], ["Si", 0.5, 0.6667, 0.4899], ["Si", 0.5, 0.1667, 0.4899], ["Si", 0.6667, 0.5, 0.4899], ["Si", 0.8333, 0.8333, 0.4899], ["Si", 0.6667, 1.0, 0.4899], ["Si", 0.8333, 0.3333, 0.4899], ["Si", 0.0, 0.6667, 0.4899], ["Si", 0.0, 0.1667, 0.4899], ["C", 0.1667, 0.6667, 0.4761], ["C", 0.3333, 0.0, 0.4761], ["C", 0.1667, 0.1667, 0.4761], ["C", 0.3333, 0.5, 0.4761], ["C", 0.5, 0.8333, 0.4761], ["C", 0.5, 0.3333, 0.4761], ["C", 0.6667, 0.6667, 0.4761], ["C", 0.8333, 0.0, 0.4761], ["C", 0.6667, 0.1667, 0.4761], ["C", 0.8333, 0.5, 0.4761], ["C", 0.0, 0.8333, 0.4761], ["C", 0.0, 0.3333, 0.4761], ["Si", 0.1667, 0.6667, 0.4348], ["Si", 0.3333, 0.0, 0.4348], ["Si", 0.1667, 0.1667, 0.4348], ["Si", 0.3333, 0.5, 0.4348], ["Si", 0.5, 0.8333, 0.4348], ["Si", 0.5, 0.3333, 0.4348], ["Si", 0.6667, 0.6667, 0.4348], ["Si", 0.8333, 0.0, 0.4348], ["Si", 0.6667, 0.1667, 0.4348], ["Si", 0.8333, 0.5, 0.4348], ["Si", 0.0, 0.8333, 0.4348], ["Si", 0.0, 0.3333, 0.4348], ["C", 1.0, 0.5, 0.4211], ["C", 0.1667, 0.8333, 0.4211], ["C", 0.0, 0.0, 0.4211], ["C", 0.1667, 0.3333, 0.4211], ["C", 0.3333, 0.6667, 0.4211], ["C", 0.3333, 0.1667, 0.4211], ["C", 0.5, 0.5, 0.4211], ["C", 0.6667, 0.8333, 0.4211], ["C", 0.5, 1.0, 0.4211], ["C", 0.6667, 0.3333, 0.4211], ["C", 0.8333, 0.6667, 0.4211], ["C", 0.8333, 0.1667, 0.4211], ["Si", 1.0, 0.5, 0.3796], ["Si", 0.1667, 0.8333, 0.3796], ["Si", 0.0, 0.0, 0.3796], ["Si", 0.1667, 0.3333, 0.3796], ["Si", 0.3333, 0.6667, 0.3796], ["Si", 0.3333, 0.1667, 0.3796], ["Si", 0.5, 0.5, 0.3796], ["Si", 0.6667, 0.8333, 0.3796], ["Si", 0.5, 1.0, 0.3796], ["Si", 0.6667, 0.3333, 0.3796], ["Si", 0.8333, 0.6667, 0.3796], ["Si", 0.8333, 0.1667, 0.3796], ["C", 0.1667, 0.6667, 0.3658], ["C", 0.3333, 0.0, 0.3658], ["C", 0.1667, 0.1667, 0.3658], ["C", 0.3333, 0.5, 0.3658], ["C", 0.5, 0.8333, 0.3658], ["C", 0.5, 0.3333, 0.3658], ["C", 0.6667, 0.6667, 0.3658], ["C", 0.8333, 0.0, 0.3658], ["C", 0.6667, 0.1667, 0.3658], ["C", 0.8333, 0.5, 0.3658], ["C", 0.0, 0.8333, 0.3658], ["C", 0.0, 0.3333, 0.3658], ["H", 0.1667, 0.6667, 0.3424], ["H", 0.3333, 0.0, 0.3424], ["H", 0.1667, 0.1667, 0.3424], ["H", 0.3333, 0.5, 0.3424], ["H", 0.5, 0.8333, 0.3424], ["H", 0.5, 0.3333, 0.3424], ["H", 0.6667, 0.6667, 0.3424], ["H", 0.8333, 0.0, 0.3424], ["H", 0.6667, 0.1667, 0.3424], ["H", 0.8333, 0.5, 0.3424], ["H", 0.0, 0.8333, 0.3424], ["H", 0.0, 0.3333, 0.3424], ["Si", 0.9946, 0.5022, 0.0017], ["Si", 0.1676, 0.8363, 0.9995], ["Si", 0.0033, 0.0042, 0.9976], ["Si", 0.1668, 0.3422, 0.9995], ["Si", 0.3363, 0.6704, 0.9989], ["Si", 0.3304, 0.1675, 0.9987], ["Si", 0.4996, 0.5016, 0.0003], ["Si", 0.6687, 0.8415, 0.9981], ["Si", 0.5011, 0.0051, 0.9994], ["Si", 0.6646, 0.3354, 0.0019], ["Si", 0.8341, 0.6728, 0.0028], ["Si", 0.8382, 0.1732, 0.0006], ["C", 0.1666, 0.6679, 0.0124], ["C", 0.3338, 0.0028, 0.0134], ["C", 0.1663, 0.1726, 0.0125], ["C", 0.3345, 0.5042, 0.0138], ["C", 0.5005, 0.8373, 0.0129], ["C", 0.4973, 0.3338, 0.0135], ["C", 0.6653, 0.672, 0.0131], ["C", 0.8365, 0.0041, 0.0128], ["C", 0.6685, 0.17, 0.0139], ["C", 0.8313, 0.5031, 0.0157], ["C", 0.0025, 0.8387, 0.0138], ["C", 0.0008, 0.3391, 0.0143], ["Si", 0.167, 0.667, 0.0548], ["Si", 0.3334, 0.0005, 0.0548], ["Si", 0.1664, 0.1676, 0.0544], ["Si", 0.3335, 0.5006, 0.055], ["Si", 0.5002, 0.8339, 0.0546], ["Si", 0.4988, 0.3329, 0.0551], ["Si", 0.666, 0.668, 0.055], ["Si", 0.8341, 0.0004, 0.0545], ["Si", 0.6668, 0.1668, 0.0552], ["Si", 0.8331, 0.5003, 0.0562], ["Si", 0.001, 0.8351, 0.0551], ["Si", 0.0002, 0.3341, 0.0555], ["C", 0.1667, 0.5, 0.0688], ["C", 0.3333, 0.8333, 0.0688], ["C", 0.1667, 1.0, 0.0688], ["C", 0.3333, 0.3333, 0.0688], ["C", 0.5, 0.6667, 0.0688], ["C", 0.5, 0.1667, 0.0688], ["C", 0.6667, 0.5, 0.0688], ["C", 0.8333, 0.8333, 0.0688], ["C", 0.6667, 1.0, 0.0688], ["C", 0.8333, 0.3333, 0.0688], ["C", 0.0, 0.6667, 0.0688], ["C", 0.0, 0.1667, 0.0688], ["Si", 0.1667, 0.5, 0.1103], ["Si", 0.3333, 0.8333, 0.1103], ["Si", 0.1667, 1.0, 0.1103], ["Si", 0.3333, 0.3333, 0.1103], ["Si", 0.5, 0.6667, 0.1103], ["Si", 0.5, 0.1667, 0.1103], ["Si", 0.6667, 0.5, 0.1103], ["Si", 0.8333, 0.8333, 0.1103], ["Si", 0.6667, 1.0, 0.1103], ["Si", 0.8333, 0.3333, 0.1103], ["Si", 0.0, 0.6667, 0.1103], ["Si", 0.0, 0.1667, 0.1103], ["C", 0.1667, 0.6667, 0.1241], ["C", 0.3333, 0.0, 0.1241], ["C", 0.1667, 0.1667, 0.1241], ["C", 0.3333, 0.5, 0.1241], ["C", 0.5, 0.8333, 0.1241], ["C", 0.5, 0.3333, 0.1241], ["C", 0.6667, 0.6667, 0.1241], ["C", 0.8333, 0.0, 0.1241], ["C", 0.6667, 0.1667, 0.1241], ["C", 0.8333, 0.5, 0.1241], ["C", 0.0, 0.8333, 0.1241], ["C", 0.0, 0.3333, 0.1241], ["Si", 0.1667, 0.6667, 0.1655], ["Si", 0.3333, 0.0, 0.1655], ["Si", 0.1667, 0.1667, 0.1655], ["Si", 0.3333, 0.5, 0.1655], ["Si", 0.5, 0.8333, 0.1655], ["Si", 0.5, 0.3333, 0.1655], ["Si", 0.6667, 0.6667, 0.1655], ["Si", 0.8333, 0.0, 0.1655], ["Si", 0.6667, 0.1667, 0.1655], ["Si", 0.8333, 0.5, 0.1655], ["Si", 0.0, 0.8333, 0.1655], ["Si", 0.0, 0.3333, 0.1655], ["C", 1.0, 0.5, 0.1791], ["C", 0.1667, 0.8333, 0.1791], ["C", 0.0, 0.0, 0.1791], ["C", 0.1667, 0.3333, 0.1791], ["C", 0.3333, 0.6667, 0.1791], ["C", 0.3333, 0.1667, 0.1791], ["C", 0.5, 0.5, 0.1791], ["C", 0.6667, 0.8333, 0.1791], ["C", 0.5, 1.0, 0.1791], ["C", 0.6667, 0.3333, 0.1791], ["C", 0.8333, 0.6667, 0.1791], ["C", 0.8333, 0.1667, 0.1791], ["Si", 1.0, 0.5, 0.2206], ["Si", 0.1667, 0.8333, 0.2206], ["Si", 0.0, 0.0, 0.2206], ["Si", 0.1667, 0.3333, 0.2206], ["Si", 0.3333, 0.6667, 0.2206], ["Si", 0.3333, 0.1667, 0.2206], ["Si", 0.5, 0.5, 0.2206], ["Si", 0.6667, 0.8333, 0.2206], ["Si", 0.5, 1.0, 0.2206], ["Si", 0.6667, 0.3333, 0.2206], ["Si", 0.8333, 0.6667, 0.2206], ["Si", 0.8333, 0.1667, 0.2206], ["C", 0.1667, 0.6667, 0.2344], ["C", 0.3333, 0.0, 0.2344], ["C", 0.1667, 0.1667, 0.2344], ["C", 0.3333, 0.5, 0.2344], ["C", 0.5, 0.8333, 0.2344], ["C", 0.5, 0.3333, 0.2344], ["C", 0.6667, 0.6667, 0.2344], ["C", 0.8333, 0.0, 0.2344], ["C", 0.6667, 0.1667, 0.2344], ["C", 0.8333, 0.5, 0.2344], ["C", 0.0, 0.8333, 0.2344], ["C", 0.0, 0.3333, 0.2344], ["H", 0.1667, 0.6667, 0.2578], ["H", 0.3333, 0.0, 0.2578], ["H", 0.1667, 0.1667, 0.2578], ["H", 0.3333, 0.5, 0.2578], ["H", 0.5, 0.8333, 0.2578], ["H", 0.5, 0.3333, 0.2578], ["H", 0.6667, 0.6667, 0.2578], ["H", 0.8333, 0.0, 0.2578], ["H", 0.6667, 0.1667, 0.2578], ["H", 0.8333, 0.5, 0.2578], ["H", 0.0, 0.8333, 0.2578], ["H", 0.0, 0.3333, 0.2578], ["O", 0.345, 0.6658, 0.9627], ["O", 0.2529, 0.5164, 0.8066], ["Zr", 0.1776, 0.9886, 0.9373], ["Si", 0.8836, 0.6933, 0.6738], ["O", 0.6907, 0.3075, 0.7694], ["O", 0.5814, 0.2444, 0.8749], ["Zr", 0.1971, 0.0513, 0.8164], ["O", 0.2179, 0.7037, 0.7681], ["Zr", 0.3897, 0.4493, 0.8235], ["Si", 0.165, 0.1898, 0.6467], ["Si", 0.9462, 0.6124, 0.8987], ["O", 0.9397, 0.3044, 0.7932], ["Zr", 0.4367, 0.2481, 0.6906], ["O", 0.7857, 0.7312, 0.6961], ["O", 0.6269, 0.9819, 0.8398], ["O", 0.674, 0.8635, 0.9623], ["O", 0.6763, 0.3568, 0.9659], ["O", 0.0096, 0.7909, 0.9027], ["O", 0.1707, 0.8401, 0.9637], ["O", 0.317, 0.151, 0.9632], ["O", 0.2356, 0.2549, 0.8042], ["Zr", 0.0012, 0.3644, 0.9319], ["O", 0.3212, 0.1206, 0.8513], ["O", 0.2766, 0.5155, 0.6805], ["Si", 0.3866, 0.486, 0.7293], ["Si", 0.7659, 0.2427, 0.7912], ["Si", 0.7163, 0.9349, 0.7705], ["O", 0.2277, 0.3481, 0.8559], ["O", 0.0071, 0.3528, 0.6887], ["O", 0.7516, 0.7952, 0.8737], ["O", 0.6077, 0.8118, 0.7941], ["O", 0.3155, 0.1967, 0.6352], ["O", 0.6992, 0.105, 0.6828], ["Zr", 0.7087, 0.4503, 0.839], ["Zr", 0.3708, 0.531, 0.9375], ["Si", 0.6416, 0.9882, 0.6565], ["O", 0.9741, 0.1116, 0.7142], ["O", 0.8516, 0.1881, 0.9646], ["O", 0.013, 0.0533, 0.8337], ["Zr", 0.4743, 0.6245, 0.6687], ["O", 0.6399, 0.3178, 0.6928], ["Si", 0.5842, 0.6653, 0.8725], ["O", 0.8739, 0.555, 0.8669], ["O", 0.328, 0.6594, 0.6363], ["O", 0.4978, 0.6908, 0.8444], ["O", 0.0344, 0.852, 0.678], ["O", 0.5143, 0.994, 0.6365], ["O", 0.917, 0.228, 0.8564], ["Zr", 0.4946, 0.2892, 0.7683], ["O", 0.4909, 0.4959, 0.9643], ["O", 0.4566, 0.4589, 0.7584], ["O", 0.3525, 0.0809, 0.7841], ["Zr", 0.9647, 0.9148, 0.8713], ["O", 0.4651, 0.4621, 0.6997], ["O", 0.3708, 0.8019, 0.8151], ["O", 0.0484, 0.5464, 0.9088], ["O", 0.1547, 0.3236, 0.6325], ["O", 0.4236, 0.9121, 0.732], ["O", 0.8381, 0.6183, 0.8126], ["O", 0.3214, 0.0392, 0.6782], ["Si", 0.2314, 0.6568, 0.8009], ["O", 0.0564, 0.84, 0.8438], ["O", 0.3333, 0.041, 0.9058], ["O", 0.5007, 0.5159, 0.6363], ["O", 0.99, 0.474, 0.6344], ["Zr", 0.709, 0.1427, 0.8696], ["Si", 0.8102, 0.507, 0.954], ["O", 0.7199, 0.2722, 0.8244], ["O", 0.5184, 0.0189, 0.9636], ["O", 0.1783, 0.8269, 0.6365], ["O", 0.1883, 0.2255, 0.6811], ["Zr", 0.1353, 0.569, 0.6679], ["Zr", 0.2558, 0.9019, 0.7551], ["O", 0.0283, 0.0374, 0.6355], ["O", 0.8683, 0.9373, 0.7669], ["O", 0.0917, 0.1039, 0.8948], ["O", 0.2109, 0.3708, 0.729], ["Si", 0.0922, 0.2743, 0.7039], ["O", 0.1634, 0.3707, 0.9639], ["O", 0.1871, 0.3807, 0.9105], ["O", 0.9159, 0.5606, 0.6802], ["O", 0.2173, 0.7577, 0.6881], ["O", 0.8322, 0.6564, 0.9671], ["O", 0.4958, 0.6331, 0.9027], ["O", 0.9574, 0.4916, 0.9646], ["O", 0.5302, 0.3888, 0.8098], ["Si", 0.5071, 0.834, 0.7198], ["O", 0.6761, 0.3285, 0.6354], ["O", 0.6586, 0.8534, 0.6381], ["O", 0.0877, 0.6265, 0.8193], ["O", 0.4309, 0.6574, 0.7249], ["O", 0.5378, 0.8412, 0.6835], ["Si", 0.0101, 0.7234, 0.8163], ["O", 0.0954, 0.9073, 0.7346], ["Zr", 0.6741, 0.0262, 0.9389], ["Si", 0.1974, 0.8799, 0.6713], ["Si", 0.5313, 0.8331, 0.8234], ["O", 0.826, 0.2235, 0.9118], ["O", 0.8333, 0.6779, 0.6388], ["Si", 0.4084, 0.1714, 0.8827], ["O", 0.801, 0.1435, 0.6355], ["O", 0.8027, 0.5203, 0.9196], ["O", 0.6639, 0.8959, 0.7361], ["O", 0.0183, 0.9999, 0.962], ["O", 0.0988, 0.8529, 0.7921], ["O", 0.7066, 0.0758, 0.7805], ["O", 0.6121, 0.979, 0.8987], ["Si", 0.213, 0.2758, 0.8884], ["Zr", 0.9198, 0.9121, 0.7248], ["O", 0.567, 0.5159, 0.8579], ["Zr", 0.0456, 0.2614, 0.8239], ["Zr", 0.7932, 0.3149, 0.6692], ["O", 0.3929, 0.1951, 0.7312], ["O", 0.371, 0.2958, 0.8959]]}, "structure_after_r2scan": {"lattice_angstrom": [[9.228, 5.328, 0.0], [-9.228, 5.328, 0.0], [0.0, 0.0, 45.656]], "sites_fractional": [["Si", 0.9991, 0.4961, 0.6004], ["Si", 0.1671, 0.831, 0.601], ["Si", 0.0026, 0.0027, 0.5995], ["Si", 0.1665, 0.3342, 0.5975], ["Si", 0.331, 0.6642, 0.6003], ["Si", 0.3352, 0.1704, 0.5998], ["Si", 0.5017, 0.502, 0.6016], ["Si", 0.6674, 0.8358, 0.6007], ["Si", 0.5031, 0.9991, 0.6], ["Si", 0.67, 0.3315, 0.6008], ["Si", 0.8333, 0.6655, 0.6018], ["Si", 0.8322, 0.166, 0.5979], ["C", 0.1651, 0.6652, 0.5866], ["C", 0.3347, 0.0009, 0.5882], ["C", 0.1685, 0.1673, 0.585], ["C", 0.3351, 0.5, 0.5863], ["C", 0.4993, 0.8311, 0.5866], ["C", 0.5031, 0.3352, 0.5876], ["C", 0.6684, 0.6688, 0.5879], ["C", 0.8346, 0.9993, 0.5862], ["C", 0.6661, 0.1657, 0.5852], ["C", 0.8343, 0.5008, 0.5872], ["C", 0.0003, 0.8332, 0.5878], ["C", 0.9991, 0.3319, 0.5854], ["Si", 0.166, 0.6662, 0.5453], ["Si", 0.3338, 0.0002, 0.5456], ["Si", 0.167, 0.1667, 0.5444], ["Si", 0.3342, 0.5002, 0.5451], ["Si", 0.4998, 0.8325, 0.5453], ["Si", 0.5007, 0.3338, 0.5456], ["Si", 0.6668, 0.6671, 0.5458], ["Si", 0.8333, 0.9993, 0.5449], ["Si", 0.6662, 0.1666, 0.5447], ["Si", 0.8337, 0.5004, 0.5456], ["Si", 0.9997, 0.8328, 0.5457], ["Si", 0.9996, 0.3332, 0.5445], ["C", 0.1667, 0.5, 0.5314], ["C", 0.3333, 0.8333, 0.5314], ["C", 0.1667, 1.0, 0.5314], ["C", 0.3333, 0.3333, 0.5314], ["C", 0.5, 0.6667, 0.5314], ["C", 0.5, 0.1667, 0.5314], ["C", 0.6667, 0.5, 0.5314], ["C", 0.8333, 0.8333, 0.5314], ["C", 0.6667, 1.0, 0.5314], ["C", 0.8333, 0.3333, 0.5314], ["C", 0.0, 0.6667, 0.5314], ["C", 0.0, 0.1667, 0.5314], ["Si", 0.1667, 0.5, 0.4899], ["Si", 0.3333, 0.8333, 0.4899], ["Si", 0.1667, 1.0, 0.4899], ["Si", 0.3333, 0.3333, 0.4899], ["Si", 0.5, 0.6667, 0.4899], ["Si", 0.5, 0.1667, 0.4899], ["Si", 0.6667, 0.5, 0.4899], ["Si", 0.8333, 0.8333, 0.4899], ["Si", 0.6667, 1.0, 0.4899], ["Si", 0.8333, 0.3333, 0.4899], ["Si", 0.0, 0.6667, 0.4899], ["Si", 0.0, 0.1667, 0.4899], ["C", 0.1667, 0.6667, 0.4761], ["C", 0.3333, 0.0, 0.4761], ["C", 0.1667, 0.1667, 0.4761], ["C", 0.3333, 0.5, 0.4761], ["C", 0.5, 0.8333, 0.4761], ["C", 0.5, 0.3333, 0.4761], ["C", 0.6667, 0.6667, 0.4761], ["C", 0.8333, 0.0, 0.4761], ["C", 0.6667, 0.1667, 0.4761], ["C", 0.8333, 0.5, 0.4761], ["C", 0.0, 0.8333, 0.4761], ["C", 0.0, 0.3333, 0.4761], ["Si", 0.1667, 0.6667, 0.4348], ["Si", 0.3333, 0.0, 0.4348], ["Si", 0.1667, 0.1667, 0.4348], ["Si", 0.3333, 0.5, 0.4348], ["Si", 0.5, 0.8333, 0.4348], ["Si", 0.5, 0.3333, 0.4348], ["Si", 0.6667, 0.6667, 0.4348], ["Si", 0.8333, 0.0, 0.4348], ["Si", 0.6667, 0.1667, 0.4348], ["Si", 0.8333, 0.5, 0.4348], ["Si", 0.0, 0.8333, 0.4348], ["Si", 0.0, 0.3333, 0.4348], ["C", 1.0, 0.5, 0.4211], ["C", 0.1667, 0.8333, 0.4211], ["C", 0.0, 0.0, 0.4211], ["C", 0.1667, 0.3333, 0.4211], ["C", 0.3333, 0.6667, 0.4211], ["C", 0.3333, 0.1667, 0.4211], ["C", 0.5, 0.5, 0.4211], ["C", 0.6667, 0.8333, 0.4211], ["C", 0.5, 1.0, 0.4211], ["C", 0.6667, 0.3333, 0.4211], ["C", 0.8333, 0.6667, 0.4211], ["C", 0.8333, 0.1667, 0.4211], ["Si", 1.0, 0.5, 0.3796], ["Si", 0.1667, 0.8333, 0.3796], ["Si", 0.0, 0.0, 0.3796], ["Si", 0.1667, 0.3333, 0.3796], ["Si", 0.3333, 0.6667, 0.3796], ["Si", 0.3333, 0.1667, 0.3796], ["Si", 0.5, 0.5, 0.3796], ["Si", 0.6667, 0.8333, 0.3796], ["Si", 0.5, 1.0, 0.3796], ["Si", 0.6667, 0.3333, 0.3796], ["Si", 0.8333, 0.6667, 0.3796], ["Si", 0.8333, 0.1667, 0.3796], ["C", 0.1667, 0.6667, 0.3658], ["C", 0.3333, 0.0, 0.3658], ["C", 0.1667, 0.1667, 0.3658], ["C", 0.3333, 0.5, 0.3658], ["C", 0.5, 0.8333, 0.3658], ["C", 0.5, 0.3333, 0.3658], ["C", 0.6667, 0.6667, 0.3658], ["C", 0.8333, 0.0, 0.3658], ["C", 0.6667, 0.1667, 0.3658], ["C", 0.8333, 0.5, 0.3658], ["C", 0.0, 0.8333, 0.3658], ["C", 0.0, 0.3333, 0.3658], ["H", 0.1667, 0.6667, 0.3424], ["H", 0.3333, 0.0, 0.3424], ["H", 0.1667, 0.1667, 0.3424], ["H", 0.3333, 0.5, 0.3424], ["H", 0.5, 0.8333, 0.3424], ["H", 0.5, 0.3333, 0.3424], ["H", 0.6667, 0.6667, 0.3424], ["H", 0.8333, 0.0, 0.3424], ["H", 0.6667, 0.1667, 0.3424], ["H", 0.8333, 0.5, 0.3424], ["H", 0.0, 0.8333, 0.3424], ["H", 0.0, 0.3333, 0.3424], ["Si", 0.9943, 0.4966, 0.0014], ["Si", 0.166, 0.8317, 0.9997], ["Si", 0.0019, 0.9996, 0.9978], ["Si", 0.1656, 0.3368, 0.9999], ["Si", 0.3355, 0.6654, 0.9985], ["Si", 0.3302, 0.1637, 0.9991], ["Si", 0.4979, 0.4969, 0.0003], ["Si", 0.6676, 0.8358, 0.9988], ["Si", 0.5005, 0.0005, 0.9996], ["Si", 0.6632, 0.3307, 0.0024], ["Si", 0.833, 0.6666, 0.0018], ["Si", 0.8357, 0.1677, 0.0009], ["C", 0.166, 0.6638, 0.0121], ["C", 0.333, 0.9988, 0.0134], ["C", 0.1657, 0.1684, 0.0127], ["C", 0.3334, 0.5002, 0.0139], ["C", 0.4992, 0.8327, 0.013], ["C", 0.4964, 0.3302, 0.0138], ["C", 0.6652, 0.667, 0.0129], ["C", 0.8353, 0.9999, 0.013], ["C", 0.6672, 0.1658, 0.0141], ["C", 0.8313, 0.4992, 0.0156], ["C", 0.0002, 0.8334, 0.0136], ["C", 0.9995, 0.3341, 0.0143], ["Si", 0.1668, 0.6661, 0.0546], ["Si", 0.3333, 0.9998, 0.0548], ["Si", 0.1663, 0.1669, 0.0544], ["Si", 0.3333, 0.5, 0.055], ["Si", 0.4997, 0.8329, 0.0546], ["Si", 0.4985, 0.3323, 0.0552], ["Si", 0.6661, 0.667, 0.0548], ["Si", 0.834, 0.9997, 0.0546], ["Si", 0.6666, 0.1661, 0.0553], ["Si", 0.8332, 0.4999, 0.0561], ["Si", 0.0002, 0.8339, 0.0549], ["Si", 1.0, 0.3333, 0.0555], ["C", 0.1667, 0.5, 0.0688], ["C", 0.3333, 0.8333, 0.0688], ["C", 0.1667, 1.0, 0.0688], ["C", 0.3333, 0.3333, 0.0688], ["C", 0.5, 0.6667, 0.0688], ["C", 0.5, 0.1667, 0.0688], ["C", 0.6667, 0.5, 0.0688], ["C", 0.8333, 0.8333, 0.0688], ["C", 0.6667, 1.0, 0.0688], ["C", 0.8333, 0.3333, 0.0688], ["C", 0.0, 0.6667, 0.0688], ["C", 0.0, 0.1667, 0.0688], ["Si", 0.1667, 0.5, 0.1103], ["Si", 0.3333, 0.8333, 0.1103], ["Si", 0.1667, 1.0, 0.1103], ["Si", 0.3333, 0.3333, 0.1103], ["Si", 0.5, 0.6667, 0.1103], ["Si", 0.5, 0.1667, 0.1103], ["Si", 0.6667, 0.5, 0.1103], ["Si", 0.8333, 0.8333, 0.1103], ["Si", 0.6667, 1.0, 0.1103], ["Si", 0.8333, 0.3333, 0.1103], ["Si", 0.0, 0.6667, 0.1103], ["Si", 0.0, 0.1667, 0.1103], ["C", 0.1667, 0.6667, 0.1241], ["C", 0.3333, 0.0, 0.1241], ["C", 0.1667, 0.1667, 0.1241], ["C", 0.3333, 0.5, 0.1241], ["C", 0.5, 0.8333, 0.1241], ["C", 0.5, 0.3333, 0.1241], ["C", 0.6667, 0.6667, 0.1241], ["C", 0.8333, 0.0, 0.1241], ["C", 0.6667, 0.1667, 0.1241], ["C", 0.8333, 0.5, 0.1241], ["C", 0.0, 0.8333, 0.1241], ["C", 0.0, 0.3333, 0.1241], ["Si", 0.1667, 0.6667, 0.1655], ["Si", 0.3333, 0.0, 0.1655], ["Si", 0.1667, 0.1667, 0.1655], ["Si", 0.3333, 0.5, 0.1655], ["Si", 0.5, 0.8333, 0.1655], ["Si", 0.5, 0.3333, 0.1655], ["Si", 0.6667, 0.6667, 0.1655], ["Si", 0.8333, 0.0, 0.1655], ["Si", 0.6667, 0.1667, 0.1655], ["Si", 0.8333, 0.5, 0.1655], ["Si", 0.0, 0.8333, 0.1655], ["Si", 0.0, 0.3333, 0.1655], ["C", 1.0, 0.5, 0.1791], ["C", 0.1667, 0.8333, 0.1791], ["C", 0.0, 0.0, 0.1791], ["C", 0.1667, 0.3333, 0.1791], ["C", 0.3333, 0.6667, 0.1791], ["C", 0.3333, 0.1667, 0.1791], ["C", 0.5, 0.5, 0.1791], ["C", 0.6667, 0.8333, 0.1791], ["C", 0.5, 1.0, 0.1791], ["C", 0.6667, 0.3333, 0.1791], ["C", 0.8333, 0.6667, 0.1791], ["C", 0.8333, 0.1667, 0.1791], ["Si", 1.0, 0.5, 0.2206], ["Si", 0.1667, 0.8333, 0.2206], ["Si", 0.0, 0.0, 0.2206], ["Si", 0.1667, 0.3333, 0.2206], ["Si", 0.3333, 0.6667, 0.2206], ["Si", 0.3333, 0.1667, 0.2206], ["Si", 0.5, 0.5, 0.2206], ["Si", 0.6667, 0.8333, 0.2206], ["Si", 0.5, 1.0, 0.2206], ["Si", 0.6667, 0.3333, 0.2206], ["Si", 0.8333, 0.6667, 0.2206], ["Si", 0.8333, 0.1667, 0.2206], ["C", 0.1667, 0.6667, 0.2344], ["C", 0.3333, 0.0, 0.2344], ["C", 0.1667, 0.1667, 0.2344], ["C", 0.3333, 0.5, 0.2344], ["C", 0.5, 0.8333, 0.2344], ["C", 0.5, 0.3333, 0.2344], ["C", 0.6667, 0.6667, 0.2344], ["C", 0.8333, 0.0, 0.2344], ["C", 0.6667, 0.1667, 0.2344], ["C", 0.8333, 0.5, 0.2344], ["C", 0.0, 0.8333, 0.2344], ["C", 0.0, 0.3333, 0.2344], ["H", 0.1667, 0.6667, 0.2578], ["H", 0.3333, 0.0, 0.2578], ["H", 0.1667, 0.1667, 0.2578], ["H", 0.3333, 0.5, 0.2578], ["H", 0.5, 0.8333, 0.2578], ["H", 0.5, 0.3333, 0.2578], ["H", 0.6667, 0.6667, 0.2578], ["H", 0.8333, 0.0, 0.2578], ["H", 0.6667, 0.1667, 0.2578], ["H", 0.8333, 0.5, 0.2578], ["H", 0.0, 0.8333, 0.2578], ["H", 0.0, 0.3333, 0.2578], ["O", 0.3437, 0.6544, 0.9623], ["O", 0.2268, 0.4413, 0.8042], ["Zr", 0.1807, 0.9869, 0.9382], ["Si", 0.8612, 0.6617, 0.6725], ["O", 0.675, 0.2363, 0.7699], ["O", 0.5665, 0.1882, 0.8739], ["Zr", 0.1794, 0.9781, 0.8165], ["O", 0.1678, 0.6138, 0.7656], ["Zr", 0.3789, 0.386, 0.8181], ["Si", 0.1661, 0.1805, 0.647], ["Si", 0.9377, 0.5682, 0.8974], ["O", 0.9353, 0.2598, 0.7935], ["Zr", 0.4188, 0.2074, 0.6923], ["O", 0.7511, 0.6925, 0.6931], ["O", 0.5794, 0.914, 0.8401], ["O", 0.6736, 0.8528, 0.9631], ["O", 0.673, 0.3475, 0.9666], ["O", 0.993, 0.7427, 0.8999], ["O", 0.1665, 0.8345, 0.9639], ["O", 0.3188, 0.1485, 0.9633], ["O", 0.2204, 0.1847, 0.8044], ["Zr", 0.9928, 0.3301, 0.9315], ["O", 0.3016, 0.0444, 0.8516], ["O", 0.307, 0.497, 0.6828], ["Si", 0.3777, 0.4373, 0.737], ["Si", 0.7609, 0.188, 0.7925], ["Si", 0.7171, 0.8813, 0.7737], ["O", 0.2102, 0.2934, 0.8542], ["O", 0.0158, 0.3291, 0.6895], ["O", 0.7311, 0.739, 0.8707], ["O", 0.6118, 0.7561, 0.7969], ["O", 0.3159, 0.1849, 0.6361], ["O", 0.7071, 0.0799, 0.6818], ["Zr", 0.6903, 0.3856, 0.8402], ["Zr", 0.3586, 0.5098, 0.9375], ["Si", 0.6711, 0.0066, 0.6506], ["O", 0.9723, 0.0777, 0.7157], ["O", 0.8457, 0.1755, 0.9647], ["O", 0.0013, 0.9892, 0.8322], ["Zr", 0.5155, 0.5955, 0.6769], ["O", 0.6197, 0.2686, 0.6929], ["Si", 0.5633, 0.6072, 0.8701], ["O", 0.8605, 0.4944, 0.8668], ["O", 0.3174, 0.6507, 0.6355], ["O", 0.4683, 0.6261, 0.8429], ["O", 0.0106, 0.8167, 0.6797], ["O", 0.5257, 0.9976, 0.6357], ["O", 0.8936, 0.1404, 0.8544], ["Zr", 0.4766, 0.2121, 0.7702], ["O", 0.4849, 0.4861, 0.9643], ["O", 0.4309, 0.3963, 0.7677], ["O", 0.3297, 0.0053, 0.7832], ["Zr", 0.946, 0.8614, 0.8706], ["O", 0.4705, 0.4256, 0.7086], ["O", 0.3537, 0.7291, 0.8069], ["O", 0.046, 0.5104, 0.9082], ["O", 0.1603, 0.32, 0.6339], ["O", 0.4082, 0.8532, 0.7371], ["O", 0.8193, 0.5439, 0.8117], ["O", 0.2975, 0.0001, 0.6809], ["Si", 0.2029, 0.5787, 0.798], ["O", 0.0313, 0.7733, 0.8431], ["O", 0.3279, 0.9979, 0.9079], ["O", 0.5083, 0.5116, 0.6374], ["O", 0.9979, 0.4729, 0.6359], ["Zr", 0.692, 0.0801, 0.8679], ["Si", 0.8104, 0.4921, 0.9541], ["O", 0.7134, 0.214, 0.8256], ["O", 0.5177, 0.0106, 0.9639], ["O", 0.1672, 0.822, 0.6364], ["O", 0.1866, 0.2026, 0.6819], ["Zr", 0.1655, 0.5397, 0.6666], ["Zr", 0.2209, 0.8189, 0.7553], ["O", 0.0262, 0.032, 0.6355], ["O", 0.8716, 0.8914, 0.768], ["O", 0.0807, 0.0552, 0.8945], ["O", 0.2034, 0.3287, 0.7319], ["Si", 0.0884, 0.2425, 0.7057], ["O", 0.1611, 0.3602, 0.964], ["O", 0.1765, 0.331, 0.9107], ["O", 0.8732, 0.5233, 0.6818], ["O", 0.1891, 0.7147, 0.6873], ["O", 0.8311, 0.6435, 0.966], ["O", 0.4791, 0.5795, 0.9007], ["O", 0.9561, 0.477, 0.9646], ["O", 0.5093, 0.3016, 0.8116], ["Si", 0.4937, 0.7745, 0.7261], ["O", 0.6809, 0.3227, 0.6359], ["O", 0.6729, 0.8611, 0.6374], ["O", 0.0767, 0.5643, 0.8204], ["O", 0.4185, 0.6059, 0.738], ["O", 0.5209, 0.7746, 0.6913], ["Si", 0.9897, 0.6525, 0.8168], ["O", 0.0743, 0.8517, 0.7349], ["Zr", 0.6679, 0.0073, 0.9392], ["Si", 0.1744, 0.8432, 0.6718], ["Si", 0.5068, 0.7678, 0.8219], ["O", 0.8219, 0.1876, 0.9099], ["O", 0.828, 0.6641, 0.6377], ["Si", 0.3933, 0.1141, 0.8819], ["O", 0.8137, 0.1513, 0.634], ["O", 0.7986, 0.4858, 0.9196], ["O", 0.6586, 0.8466, 0.7399], ["O", 0.0177, 0.9965, 0.9623], ["O", 0.0779, 0.7796, 0.792], ["O", 0.7102, 0.0198, 0.7853], ["O", 0.6041, 0.9338, 0.8998], ["Si", 0.2002, 0.2285, 0.8872], ["Zr", 0.9101, 0.8745, 0.7247], ["O", 0.5513, 0.461, 0.8551], ["Zr", 0.0353, 0.1989, 0.8228], ["Zr", 0.792, 0.3061, 0.6701], ["O", 0.3741, 0.1573, 0.7327], ["O", 0.3569, 0.2414, 0.8931]]}, "definitions": "The barrier for holes is the channel's valence edge less the insulator's, and that for electrons is the insulator's conduction edge less the channel's. By our own rule, the glass's valence edge passes over one filled level for every 20 anions, which in oxides usually puts it 0.2 to 0.7 eV under the highest, and with nitrogen can put it further. Its conduction edge passes over up to as many empty levels that are spread over fewer than ten atoms.", "run_times": ["r²SCAN and HSE06 on the channel's crystal (8 atoms): 8 s on 16 vCPUs (Intel Xeon).", "melt, quench and vibrations of the glass with PET-MAD, 6 runs (108 atoms): 3,154 to 3,234 s each on 4 vCPUs (AMD EPYC).", "r²SCAN relaxation of the glass in the DFT code, 6 runs (108 atoms): 109 to 678 s each on 16 vCPUs (AMD EPYC, Intel Xeon).", "levels of the glass in the DFT code, once with HSE06 and twice with dielectric-dependent PBE0, 6 runs (108 atoms): 219 to 726 s each on 16 vCPUs (AMD EPYC, Intel Xeon).", "melt and quench of the insulator on the channel with PET-MAD, 10 runs (282 atoms): 818 to 1,541 s each on 16 vCPUs (AMD EPYC, Intel Xeon).", "r²SCAN relaxation of the stack in the DFT code, 10 runs (378 atoms): 175 to 393 s each on 16 vCPUs (AMD EPYC, Intel Xeon)."]}